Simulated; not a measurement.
{"guest": "Pt", "face": "W(100)", "about": "Pt in place of W, from the face inwards. That bears on whether it gathers at the face of a growing film of W, or is buried in it.", "method": "Plane-wave PAW DFT in VASP 6.6.1, with its usual datasets at 450 eV. rev-vdW-DF2 made the structures, from the proposals of the learned potential PET-MAD. RPBE, BEEF-vdW and r²SCAN+rVV10 are single points on those, with all lengths scaled to each one's own lattice. The face is an ideal one, in a small cell with no other defect, and energies are electronic unless they say otherwise. The slab is W56, 9.4 Å thick with its lowest 16 atoms held, in a cell of 0.81 nm² by 23 Å. Its k-mesh is 3×3 for structures and 4×4 shifted for energies, which are extrapolated from a Gaussian smearing of 0.2 eV, and have a dipole correction. The slab's runs have no spin, and each state was tested for a magnet from one start in rev-vdW-DF2. Against rev-vdW-DF2's, lengths are +0.8% in RPBE, +0.5% in BEEF-vdW, -0.1% in r²SCAN+rVV10. The guest is counted from solid Pt, and the atom that it replaces from solid W.", "search": "One W atom was replaced in each of 4 of its planes. At each site, PET-MAD relaxed 32 starts up to 1.5 Å off the site, and DFT the lowest one or two that stayed within 2.4 Å of it and left the other atoms on theirs. Any structure in which whole planes of the film had slid was set aside, even if lower, since these values are for the unfaulted film. The guest may be lower between the atoms, on top of the face, or where a neighbour has filled the site, none of which is sought here, and nor is any barrier.", "known_errors": ["Our check against measurements, mostly quoted ones, had only lone atoms in pure metals, with no halogen and only two on a lattice site. It added the interstitials' zero-point energies. For the deepest H's energy against the enthalpy of solution in the bulk, in 14 cases (H), rev-vdW-DF2 was off by a mean 0.11 eV (24% of their mean size), and by 21% in the changes between them, which met our mark. The first figure is 42% in RPBE, 52% in BEEF-vdW and 23% in r²SCAN+rVV10. For the face's state against the deepest, beside the enthalpy of segregation, in 15 cases (C, S, Si and H), rev-vdW-DF2 was off by a mean 0.29 eV (23% of their mean size), and by 56% in the changes between them, which missed our mark. The first figure is 25% in RPBE, 25% in BEEF-vdW and 30% in r²SCAN+rVV10. Those on a lattice site were off by 0.70 eV (50%) and 0.75 eV (79%), against measurements that we had marked beforehand as weak.", "In random samples, the differences between a case's states and tops moved by a mean 0.01 eV (1% of their mean size) and at most 0.10 eV, in 174 cases, with two more k-points each way in rev-vdW-DF2. Lone atoms' formation energies then moved by a mean 0.01 eV (1% of their mean size) and at most 0.14 eV, in 171 cases. The Bader charges' grid wasn't tested.", "Our DFT code, a second code with its own datasets, differed on the energies between states and tops by a mean 0.02 eV (1% of their mean size) and at most 0.14 eV, in 122 cases, and in r²SCAN+rVV10 by a mean 0.02 eV (1% of their mean size) and at most 0.15 eV, in 122 cases. It didn't repeat the formation energies.", "On lattice sites, a larger slab moved those differences in rev-vdW-DF2 by a mean 0.11 eV (13% of their mean size) and at most 0.53 eV, in 18 cases, and the formation energies by a mean 0.09 eV (5% of their mean size) and at most 0.59 eV, in 20 cases.", "Between the atoms, a larger slab moved those differences in rev-vdW-DF2 by a mean 0.08 eV (4% of their mean size) and at most 0.37 eV, in 9 cases, and the formation energies by a mean 0.05 eV (4% of their mean size) and at most 0.20 eV, in 9 cases.", "With three times the starts, on the same potential, 1 of 119 states and 1 of 15 tops were new or over 0.05 eV lower."], "sites": [{"site_under_the_outermost_atoms_Å": 0.0, "the_guest_lies": "in the site", "formation_energy_eV": {"rev-vdW-DF2": -1.55, "RPBE": -1.53, "BEEF-vdW": -1.53, "r²SCAN+rVV10": -1.38, "range": "0.17 eV, 11% of their mean size", "signs": "agree"}, "energy_over_that_at_4.6_Å_eV": {"rev-vdW-DF2": -2.29, "RPBE": -2.31, "BEEF-vdW": -2.38, "r²SCAN+rVV10": -2.21, "range": "0.17 eV, 7% of their mean size", "signs": "agree"}, "in_rev-vdW-DF2": {"move_off_the_site_Å": 0.25, "height_over_the_clean_face's_outermost_atoms_Å": -0.03, "nearest_neighbours_Å": {"W": [2.7, 2.7, 2.7, 2.7, 3.03, 3.12, 3.12, 3.12, 3.12]}, "bader_charge_e": -0.97, "largest_move_of_a_film_atom_Å": 0.3, "it_and_its_neighbours_Å": "Pt 0.00 0.00 -0.03; W -2.28 0.00 -1.47; W 0.00 2.28 -1.47; W 2.28 0.00 -1.47; W 0.00 -2.28 -1.47; W 0.00 0.00 -3.06; W 2.21 -2.21 -0.07; W -2.21 -2.21 -0.07; W -2.21 2.21 -0.07; W 2.21 2.21 -0.07"}}, {"site_under_the_outermost_atoms_Å": 1.5, "the_guest_lies": "in the site", "formation_energy_eV": {"rev-vdW-DF2": 0.4, "RPBE": 0.42, "BEEF-vdW": 0.47, "r²SCAN+rVV10": 0.57, "range": "0.17 eV, 37% of their mean size", "signs": "agree"}, "energy_over_that_at_4.6_Å_eV": {"rev-vdW-DF2": -0.34, "RPBE": -0.36, "BEEF-vdW": -0.38, "r²SCAN+rVV10": -0.26, "range": "0.12 eV, 36% of their mean size", "signs": "agree"}, "in_rev-vdW-DF2": {"move_off_the_site_Å": 0.47, "height_over_the_clean_face's_outermost_atoms_Å": -1.0, "nearest_neighbours_Å": {"W": [2.8, 2.8, 2.8, 2.8, 3.03, 3.03, 3.03, 3.03, 3.14, 3.14, 3.14, 3.14]}, "bader_charge_e": -1.05, "largest_move_of_a_film_atom_Å": 0.61, "it_and_its_neighbours_Å": "Pt 0.00 0.00 -1.00; W 0.00 -2.59 0.04; W -2.59 0.00 0.04; W 0.00 2.60 0.04; W 2.60 0.00 0.04; W -2.20 0.00 -3.08; W 0.00 2.20 -3.08; W 0.00 -2.20 -3.08; W 2.20 0.00 -3.08; W -2.20 2.20 -1.45; W -2.20 -2.20 -1.45; W 2.20 2.20 -1.45; W 2.20 -2.20 -1.45"}}, {"site_under_the_outermost_atoms_Å": 3.1, "the_guest_lies": "in the site", "formation_energy_eV": {"rev-vdW-DF2": 1.04, "RPBE": 1.05, "BEEF-vdW": 1.14, "r²SCAN+rVV10": 1.16, "range": "0.12 eV, 11% of their mean size", "signs": "agree"}, "energy_over_that_at_4.6_Å_eV": {"rev-vdW-DF2": 0.3, "RPBE": 0.27, "BEEF-vdW": 0.28, "r²SCAN+rVV10": 0.33, "range": "0.06 eV, 20% of their mean size", "signs": "agree"}, "in_rev-vdW-DF2": {"move_off_the_site_Å": 0.04, "height_over_the_clean_face's_outermost_atoms_Å": -3.06, "nearest_neighbours_Å": {"W": [2.74, 2.77, 2.77, 2.79, 2.79, 2.8, 2.81, 2.81, 3.03, 3.1, 3.1, 3.14, 3.21, 3.22]}, "bader_charge_e": -1.11, "largest_move_of_a_film_atom_Å": 0.08, "it_and_its_neighbours_Å": "Pt 0.00 0.00 -3.06; W 2.23 0.00 -4.66; W -0.06 -2.27 -4.66; W -0.06 2.27 -4.66; W -0.12 -2.27 -1.44; W -0.12 2.27 -1.44; W -2.28 0.00 -1.43; W -2.32 0.00 -4.65; W 2.29 0.00 -1.43; W 0.18 0.00 -0.03; W 2.16 -2.22 -3.07; W 2.16 2.22 -3.07; W -0.05 0.00 -6.20; W -2.31 -2.23 -3.08; W -2.31 2.24 -3.08"}}, {"site_under_the_outermost_atoms_Å": 4.6, "the_guest_lies": "in the site", "formation_energy_eV": {"rev-vdW-DF2": 0.74, "RPBE": 0.78, "BEEF-vdW": 0.86, "r²SCAN+rVV10": 0.84, "range": "0.12 eV, 15% of their mean size", "signs": "agree"}, "in_rev-vdW-DF2": {"move_off_the_site_Å": 0.04, "height_over_the_clean_face's_outermost_atoms_Å": -4.67, "nearest_neighbours_Å": {"W": [2.76, 2.77, 2.77, 2.79, 2.79, 2.8, 2.8, 2.8, 3.12, 3.12, 3.13, 3.14, 3.16, 3.16]}, "bader_charge_e": -1.15, "largest_move_of_a_film_atom_Å": 0.07, "it_and_its_neighbours_Å": "Pt 0.00 0.00 -4.67; W -2.25 0.00 -6.26; W 0.03 2.27 -6.26; W 0.03 -2.27 -6.26; W 2.30 0.00 -6.26; W -2.27 0.00 -3.05; W 2.28 0.00 -3.04; W 0.05 2.28 -3.05; W 0.05 -2.28 -3.05; W -2.19 -2.22 -4.65; W -2.19 2.22 -4.65; W -0.01 0.00 -1.54; W 0.03 0.00 -7.81; W 2.25 2.22 -4.65; W 2.25 -2.22 -4.65"}}], "run_times": ["rev-vdW-DF2 single points on a crystal at several volumes in VASP, 2 runs (1 atoms): 353 to 403 s each on 16 vCPUs (AMD EPYC, Intel Xeon).", "RPBE single points on a crystal at several volumes in VASP, 2 runs (1 atoms): 21 s each on 16 vCPUs (AMD EPYC).", "BEEF-vdW single points on a crystal at several volumes in VASP, 2 runs (1 atoms): 228 to 467 s each on 16 vCPUs (AMD EPYC, Intel Xeon).", "r²SCAN+rVV10 single points on a crystal at several volumes in VASP, 2 runs (1 atoms): 94 to 132 s each on 16 vCPUs (AMD EPYC).", "a search with the learned potential PET-MAD, 5 runs (56 atoms): 47 to 105 s each on 16 vCPUs (AMD EPYC, Intel Xeon).", "rev-vdW-DF2 relaxation of a slab in VASP, with the learned potential PET-MAD choosing the steps, 7 runs (56 atoms): 1,054 to 3,997 s each on 16 vCPUs (AMD EPYC, Intel Xeon).", "rev-vdW-DF2 single point on a slab in VASP, with Bader's charges by critic2, 5 runs (56 atoms): 618 to 1,023 s each on 16 vCPUs (AMD EPYC).", "RPBE, BEEF-vdW and r²SCAN+rVV10 single points on a slab in VASP, 5 runs (56 atoms): 2,798 to 6,620 s each on 16 vCPUs (AMD EPYC, Intel Xeon).", "rev-vdW-DF2 test for spin in VASP, 5 runs (56 atoms): 1,970 to 12,595 s each on 16 vCPUs (AMD EPYC, Intel Xeon)."]}